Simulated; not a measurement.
{"formula": "TaRuCu2", "space_group": "I4/mmm", "property": "electric field gradients and quadrupole couplings", "method": {"name": "r²SCAN", "program": "dft", "known_error": "In our tests on 74 crystals, 83 quadrupole couplings of various elements lay typically 10% from the measured ones, and within 25% four times in five, though small ones can be far off."}, "notes": ["The gradients are for atoms at rest. Vzz is the tensor's principal value of largest size. A coupling is the size of eQVzz/h, for the isotope's tabulated quadrupole moment Q (Stone, IAEA, INDC(NDS)-0833, 2021).", "Spin–orbit coupling is left out, which can move the gradients at and beside Ta. In our tests it moved some heavy elements' by next to nothing, and Bi's in Bi₂Se₃ by over half."], "caution": "Some of these results are doubtful; see the notes after them.", "structure": {"cell": {"a": 3.636, "c": 8.185}, "sites": [["Ta", "2a", 0, 0, 0], ["Ru", "2b", 0, 0, 0.5], ["Cu", "4d", 0, 0.5, 0.25]], "relaxed_in": "r²SCAN", "starting_structure": "a calculated one from the Alexandria database"}, "values": {"sites": {"Ta": {"Vzz_1e21_V_per_m2": 4.08, "asymmetry": 0.0, "isotope": "181Ta", "quadrupole_coupling_size_MHz": 313, "highest_NQR_line_MHz": 67.0}, "Ru": {"Vzz_1e21_V_per_m2": -12.3, "asymmetry": 0.0, "isotope": "101Ru", "quadrupole_coupling_size_MHz": 136, "highest_NQR_line_MHz": 40.9}, "Cu": {"Vzz_1e21_V_per_m2": -2.35, "asymmetry": 0.0, "Vzz_axis": "along c", "isotope": "63Cu", "quadrupole_coupling_size_MHz": 12.5, "highest_NQR_line_MHz": 6.24}}}, "ground_state": {"method": "r²SCAN", "program": "dft", "energy_above_hull_meV_per_atom": 100, "magnetic_order": "none"}, "notes_on_the_results": {"notes": ["By Löwdin's projections, Cu's d orbitals hold 9.67 electrons, and dxy + dx²−y² − (dxz + dyz)/2 − dz² is +0.02, with z along the axis of Vzz. These counts move charge from anions to cations, so they compare only between sites with like neighbours, and to about 0.03 electron. A positive imbalance makes Vzz more positive, but uneven p orbitals, which aren't counted, often outweigh it.", "At Ta and Ru, a coarser mesh of k-points may change the gradient by up to a quarter, or by 0.04 × 10²¹ V/m² where it is small."]}, "run_times": {"this_property": ["r²SCAN single point with electric field gradients (4 atoms, 21,296 k-points): 38 s on 16 vCPUs (Intel Xeon).", "r²SCAN single point with electric field gradients (4 atoms, 7,776 k-points): 53 s on 4 vCPUs (Intel Xeon).", "r²SCAN single point (4 atoms, 3,888 k-points): 14 s on 4 vCPUs (AMD EPYC).", "Together these used 15 vCPU-minutes."]}}